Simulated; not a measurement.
{"formula": "Ti8Ge2C3N3", "space_group": "P-3m1", "property": "relaxed structure and formation energy", "method": {"name": "r²SCAN", "program": "dft", "known_error": "On alloys and other crystals with few anions or none in our tests, it missed measured formation enthalpies by 0.05 eV per atom and volumes by 1.5% on average. Its competing phases and elements may have used any of our builds. Put on one zero, their energies agreed within 0.13 meV per atom in nine of ten, but about one magnetic run in fifty ended in another state."}, "notes": ["A learned potential took the relaxation's first steps, and DFT finished it. No distortion of lower symmetry was looked for, except any that an order of spins or orbitals brings, so the crystal may be unstable against one.", "The hull is built from a list of measured and predicted phases of these elements, in the same method. Most of those were relaxed by a learned potential and then loosely by DFT, which in a few left the potential's cell as it was.", "In our tests the cohesive energies of 22 transition metals missed by 0.4 eV per atom on average, and a compound carries its elements' errors in proportion.", "The states at the Fermi level are averaged over about 0.1 eV.", "A label such as Ti1 counts that element's sites, in the structure's order.", "Our list of phases has no other structure of this formula, so none was compared."], "values": {"formation_energy_eV_per_atom": -1.29, "energy_above_hull_meV_per_atom": 21, "cohesive_energy_eV_per_atom": 6.44, "band_gap_eV": 0.0, "states_at_fermi_level_per_eV_per_atom": 0.31, "unenhanced_sommerfeld_coefficient_mJ_per_K2_per_mol_of_atoms": 0.74, "density_g_per_cm3": 5.52, "volume_Å3_per_atom": 11.4, "magnetic_order": "none", "dimensions_of_bonding": 3, "is_polar": false, "nearest_neighbours_Å": {"Ti–C": 2.07, "Ti–N": 2.09, "Ti–Ge": 2.72}, "neighbours": {"Ti1": "3 C at 2.07 Å, 3 Ge at 2.72 Å and 9 Ti (3 at 3.00 and 6 at 3.04 Å)", "Ti2": "3 N at 2.09 Å, 3 Ge at 2.73 Å and 9 Ti (3 at 2.91 and 6 at 3.04 Å)", "Ti3": "6 C (3 at 2.14 and 3 at 2.20 Å) and 12 Ti (6 at 3.00 and 6 at 3.04 Å) [TiC₆ octahedron]", "Ti4": "6 N (3 at 2.12 and 3 at 2.15 Å) and 12 Ti (3 at 2.91 and 9 at 3.04 Å) [TiN₆ octahedron]", "Ge": "6 Ti (3 at 2.72 and 3 at 2.73 Å) and 6 Ge at 3.04 Å [anticuboctahedron]", "C1 and C2": "6 Ti at 2.07 to 2.20 Å", "N1": "6 Ti at 2.15 Å", "N2": "6 Ti (3 at 2.09 and 3 at 2.12 Å)"}, "lowest_mixture_of_other_formulas": [{"formula": "Ti5Ge2C3", "space_group": "R-3m", "share_of_atoms": 0.504, "formation_energy_eV_per_atom": -0.928, "structure_is_from": "our own calculations"}, {"formula": "Ti6CN5", "space_group": "C2/m", "share_of_atoms": 0.435, "formation_energy_eV_per_atom": -1.805, "structure_is_from": "Alexandria"}, {"formula": "Ti5Ge3N", "space_group": "P6_3/mcm", "share_of_atoms": 0.054, "formation_energy_eV_per_atom": -1.053, "structure_is_by_analogy": true}, {"formula": "Ge", "share_of_atoms": 0.006}], "energy_above_that_mixture_meV_per_atom": 21}, "structure": {"cell": {"a": 3.045, "c": 22.716}, "sites": [["Ti", "2c", 0, 0, 0.1604], ["Ti", "2c", 0, 0, 0.3435], ["Ti", "2d", "1/3", "2/3", 0.0535], ["Ti", "2d", "1/3", "2/3", 0.4453], ["Ge", "2d", "1/3", "2/3", 0.2517], ["C", "1a", 0, 0, 0], ["C", "2d", "1/3", "2/3", 0.8881], ["N", "1b", 0, 0, 0.5], ["N", "2d", "1/3", "2/3", 0.6069]], "relaxed_in": "r²SCAN", "before_relaxation": {"source": "a calculated one from the Open Quantum Materials Database", "space_group": "P-3m1", "cell": {"a": 3.047, "c": 22.818}, "sites": [["Ti", "2c", 0, 0, 0.1596], ["Ti", "2c", 0, 0, 0.343], ["Ti", "2d", "1/3", "2/3", 0.0532], ["Ti", "2d", "1/3", "2/3", 0.4452], ["Ge", "2d", "1/3", "2/3", 0.2507], ["C", "1a", 0, 0, 0], ["C", "2d", "1/3", "2/3", 0.889], ["N", "1b", 0, 0, 0.5], ["N", "2d", "1/3", "2/3", 0.6075]]}}, "notes_on_the_results": {"notes": ["Through its 0 to 6 C and 0 to 6 N, each Ti shares edges with 3 to 12 Ti, and corners with 6 to 9 Ti (Ti–C/N–Ti 94 to 180°). That count leaves out Ge.", "The formation energy is relative to ω-Ti (lower in r²SCAN than its usual form), diamond Ge, graphite and N₂ molecules.", "No lower state came from starting with parallel or opposed spins."]}, "run_times": {"relaxation_and_ground_state": ["The learned potential PET-MAD, first guess at the structure, which DFT may not use (16 atoms): 11 s on 4 vCPUs (AMD EPYC).", "r²SCAN single point, 9 runs (16 atoms): from 8 s (225 k-points, light settings) to 30 s (225 k-points, spin-polarised, light settings) on 4 vCPUs, summing to 2.3 min.", "r²SCAN single point, 3 runs: from 13 s (16 atoms, 768 k-points) to 27 s (32 atoms, 144 k-points, spin-polarised, light settings) on 16 vCPUs (AMD EPYC), summing to 58 s.", "r²SCAN relaxation, 2 runs (16 atoms): 12 s (768 k-points, 4 steps) and 14 s (288 k-points, 7 steps) on 16 vCPUs (AMD EPYC).", "r²SCAN single point with band energies (16 atoms, 338 k-points, bands at 167 k-points): 14 s on 16 vCPUs (AMD EPYC).", "Together these used 36 vCPU-minutes."]}}